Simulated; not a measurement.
{"formula": "Mo3Sn", "space_group": "Pm-3n", "property": "surface energy and work function", "of": {"face": "(1 1 0)", "termination": "half a plane of Sn, with Mo at 0.90 Å beneath it as cut"}, "method": {"name": "r²SCAN on a slab", "program": "dft", "known_error": "In our r²SCAN tests, work functions were 0.2 eV too low on average and up to 0.7 (37 faces of 16 crystals), and five elements' mean surface energies within 21% of measurement; compounds' are untested."}, "notes": ["The surface stress is rough: in our test on one face of a metal, it went from 0.8 to 1.9 N/m with the mesh and the thickness.", "The cut leaves half of one plane on each side, and a face that ends in a whole plane can have very different values.", "The slab is bare and stoichiometric. A learned potential (PET-OMat) chose its cut and starting positions, from which r²SCAN relaxed it. A reconstruction may have been missed, and no other thickness was tried.", "The values leave out spin–orbit coupling.", "The remaining notes are on the crystal's structure and ground state.", "r²SCAN puts grey tin, the reference for Sn, about 0.1 eV per atom too far below white tin, the metal (against the real difference in Mehl et al., arXiv:2010.07168). So a metal's formation energy can be about 0.1 eV too high for each Sn atom, as our fit to measured intermetallics also finds, with a wide scatter. That changes its energy above the hull only where elemental Sn is a competing phase."], "structure": {"cell": {"a": 5.093}, "sites": [["Mo", "6c", 0.25, 0, 0.5], ["Sn", "2a", 0, 0, 0]], "relaxed_in": "r²SCAN", "starting_structure": "a calculated one from the Materials Project", "slab": {"atoms": 24, "thickness_A": 10.8, "surface_cell": {"a": 5.09, "b": 7.2, "gamma": 90.0}}}, "values": {"surface_energy_J_per_m2": 2.35, "work_function_eV": 4.52, "tensile_surface_stress_averaged_over_directions_N_per_m": 4.7, "outer_atoms_move_out_from_slab_middle_A": {"Sn": 0.08}}, "ground_state": {"method": "r²SCAN", "program": "dft", "energy_above_hull_meV_per_atom": 55, "magnetic_order": "none"}, "notes_on_the_results": {"notes": ["The cut breaks 32.7 Mo–Sn (2.85 Å) and 27.3 Mo–Mo (2.55 to 3.12 Å) bonds per nm², for the two new faces together.", "Another cut of this face gives 2.48 J/m², as the mean of its two sides."]}, "run_times": {"this_property": ["The learned potential PET-OMat, first guess at the structure, which DFT may not use (8 atoms): 6 s on 4 vCPUs (Intel Xeon).", "The learned potential PET-OMat, screening and relaxations of candidate slabs, 3 runs (at most 112 atoms): from 35 s (1 face) to 2.3 min (8 faces) on 16 vCPUs, summing to 3.5 min.", "r²SCAN relaxation in a fixed cell, 7 runs (cell with vacuum): from 2.0 min (24 atoms, 40 k-points, 6 steps) to 28 min (64 atoms, 15 k-points, 8 steps) on 16 vCPUs, summing to 56 min.", "r²SCAN single point, 9 runs: from 17 s (16 atoms, 832 k-points) to 16 min (64 atoms, 40 k-points, cell with vacuum) on 16 vCPUs, summing to 29 min.", "r²SCAN single point, 3 runs (8 atoms): from 28 s (1,573 k-points) to 75 s (1,584 k-points) on 4 vCPUs (Intel Xeon), summing to 2.9 min.", "Together these used 24 vCPU-hours.", "These runs were for 7 cuts of its faces together."]}}